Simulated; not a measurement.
{"formula": "LiCuO", "space_group": "I4/mmm", "property": "point defect", "of": {"defect": "O vacancy"}, "method": {"name": "DD-RSH-CAM supercell at one k-point, with the atoms held where r²SCAN left them after a search in PBEsol, and corrected for its size", "program": "VASP 6.6.1, with our DFT code for the band gap and the permittivities, and pydefect 0.10.1 for the correction", "known_error": "Seven anion vacancies' levels were 0.2 eV from measured ones on average."}, "notes": ["Charges from +2 to −2 were calculated, in a supercell of 96 atoms whose images lie 11.4 Å apart. There, at one mean-value k-point, away from Γ, VASP relaxed nine defect structures with PBEsol, and then, with r²SCAN, the best at each charge that the defect held. A relaxation stops, often at its first step in the second functional, once it is predicted to gain under 4 meV more in the first or 8 meV in the second, and that gain is counted. One that runs out of steps may have up to 50 meV left. The size correction (after Kumagai and Oba) uses a static permittivity of 6.4 to 8.6 by axis.", "The remaining notes are on the crystal's structure and ground state.", "r²SCAN puts Cu's and Ag's filled d levels too high, so such a compound's gap is typically 0.8 to 1.5 eV too narrow, and can close."], "structure": {"cell": {"a": 8.394, "c": 3.824}, "sites": [["Li", "8i", 0.3518, 0, 0], ["Cu", "8h", 0.3412, 0.3412, 0], ["O", "8j", 0.1904, 0.5, 0]], "relaxed_in": "r²SCAN", "starting_structure": "a measured one from the Crystallography Open Database"}, "values": {"host_band_gap_eV": 3.09, "stable_charges": [0], "transition_levels": []}, "ground_state": {"method": "r²SCAN", "program": "our DFT code", "energy_above_hull_meV_per_atom": 0, "magnetic_order": "none"}, "notes_on_the_results": {"notes": ["VASP then ran DD-RSH-CAM on two of the defect's structures and on the perfect cell, with the atoms held. Those are the states that were stable in r²SCAN or might become so, and the hybrid hasn't tested any other charge. The valence-band top is the perfect cell's highest level, moved by r²SCAN's step from its k-point to the true top, and the gap of 3.1 eV is DD-RSH-CAM's by our DFT code. DD-RSH-CAM's share of exact exchange falls from 100% at short range to 18% at long range, which is the inverse of the crystal's electronic permittivity, and is half way between at 0.4 Å. In our tests DD-RSH-CAM gives Cu₂O its measured gap, but makes those of CuCl, CuBr and CuI 0.5 to 0.8 eV too wide.", "The defect is neutral at every Fermi level, with no level found in the gap. No positive state was found to be stable in the gap. No negative state was found to be stable in the gap (though the crossing (0/−1) lies only 0.12 eV inside the conduction band).", "Counting from the valence-band top, the study from r²SCAN's energies, in HSE06's gap of 2.3 eV, has no level in the gap.", "At a charge of 0, its 2 nearest Cu (at first 1.84 Å away) move about 0.1 Å inwards, and its 4 nearest Li (at first 1.94 to 2.03 Å away) move about 0.1 Å outwards."]}, "run_times": {"this_property": ["Our DFT code, r²SCAN DFPT permittivity and Born charges with their ground state (12 atoms, 160 k-points, further k-points of its own for the field's response): 12 s on 16 vCPUs (AMD EPYC).", "Our DFT code, RPA@r²SCAN dielectric matrix at one q-point with its ground state (12 atoms, 3 k-points, 1,209 empty bands, 150 eV screening cutoff): 12 s on 16 vCPUs (Intel Xeon).", "Our DFT code, DD-RSH-CAM single point (12 atoms, 192 k-points): 63 s on 16 vCPUs (Intel Xeon).", "Our DFT code, DD-RSH-CAM's screened stand-in single point with band energies (12 atoms, 192 k-points, bands at 2 k-points): 2.0 min on 16 vCPUs (Intel Xeon).", "Our DFT code, r²SCAN single point (12 atoms, 81 k-points): 9 s on 4 vCPUs (AMD EPYC).", "Our DFT code, HSE06 single point with band energies (12 atoms, 192 k-points, bands at 2 k-points): 51 s on 16 vCPUs (AMD EPYC).", "Our DFT code, r²SCAN single point with band energies (12 atoms, 192 k-points, bands at 4 k-points): 8 s on 4 vCPUs (AMD EPYC).", "Our DFT code, r²SCAN DFPT Γ-point phonons, permittivity and Born charges with their ground state (12 atoms, 160 k-points, further k-points of its own for the field's response): 24 s on 16 vCPUs (AMD EPYC).", "pydefect, finite-size charge corrections, 9 runs: 2 to 3 s each on 4 vCPUs, summing to 21 s.", "Its runs, timed or not, include those on the perfect crystal, and the semilocal search for the defect's structures."]}}